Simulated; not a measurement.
{"formula": "La5Ir19P12", "space_group": "P-62m", "property": "relaxed structure and formation energy", "method": {"name": "r²SCAN", "program": "our DFT code", "known_error": "On compounds other than oxides and halides in our tests, it missed measured formation enthalpies by 0.06 eV per atom and volumes by 1.6% on average. Its competing phases and elements may have used any of our builds. Put on one zero, their energies agreed within 0.13 meV per atom in nine of ten, but about one magnetic run in fifty ended in another state."}, "notes": ["A learned potential took the relaxation's first steps, and DFT finished it. No distortion of lower symmetry was looked for, except any that an order of spins or orbitals brings, so the crystal may be unstable against one.", "The values with spin–orbit coupling rest on a further run, with no atom moved. All the others leave it out. In our tests on six compounds, our DFT code and VASP differed by 0.01 eV per atom on average in the coupling's effect on the formation energy.", "The hull is built from a list of measured and predicted phases of these elements, in the same method. Most of those were relaxed by a learned potential and then loosely by DFT, which in a few left the potential's cell as it was.", "In our tests the cohesive energies of 22 transition metals missed by 0.4 eV per atom on average, and a compound carries its elements' errors in proportion.", "The states at the Fermi level are averaged over about 0.1 eV.", "A label such as La1 counts that element's sites, in the structure's order.", "The formation energy is relative to double hcp La, fcc Ir and black P (measured enthalpies usually start from red P or else from white P, which lies higher).", "Our list of phases has no other structure of this formula, so none was compared."], "structure": {"cell": {"a": 12.77, "c": 4.032}, "sites": [["La", "2c", "1/3", "2/3", 0], ["La", "3g", 0.1855, 0, 0.5], ["Ir", "1a", 0, 0, 0], ["Ir", "3f", 0.5383, 0, 0], ["Ir", "3g", 0.7131, 0, 0.5], ["Ir", "6j", 0.181, 0.8015, 0], ["Ir", "6k", 0.129, 0.4925, 0.5], ["P", "3f", 0.3625, 0, 0], ["P", "3f", 0.8177, 0, 0], ["P", "6k", 0.1707, 0.6906, 0.5]], "relaxed_in": "r²SCAN", "before_relaxation": {"source": "a calculated one from the Materials Project", "space_group": "P-62m", "cell": {"a": 12.85, "c": 4.046}, "sites": [["La", "2c", "1/3", "2/3", 0], ["La", "3g", 0.1863, 0, 0.5], ["Ir", "1a", 0, 0, 0], ["Ir", "3f", 0.5401, 0, 0], ["Ir", "3g", 0.7132, 0, 0.5], ["Ir", "6j", 0.1806, 0.8013, 0], ["Ir", "6k", 0.1288, 0.4913, 0.5], ["P", "3f", 0.3629, 0, 0], ["P", "3f", 0.8181, 0, 0], ["P", "6k", 0.1706, 0.6895, 0.5]]}}, "values": {"formation_energy_eV_per_atom": -0.849, "energy_above_hull_meV_per_atom": 42, "cohesive_energy_eV_per_atom": 6.28, "band_gap_eV": 0.0, "states_at_fermi_level_per_eV_per_atom": 0.4, "unenhanced_sommerfeld_coefficient_mJ_per_K2_per_mol_of_atoms": 0.94, "density_g_per_cm3": 13.76, "volume_Å3_per_atom": 15.82, "magnetic_order": "none", "formation_energy_with_spin_orbit_eV_per_atom": -0.826, "band_gap_with_spin_orbit_eV": 0.0, "states_at_fermi_level_with_spin_orbit_per_eV_per_atom": 0.41, "dimensions_of_bonding": 3, "is_polar": false, "nearest_neighbours_Å": {"Ir–P": 2.24, "La–P": 3.02}, "neighbours": {"La1": "6 P at 3.02 Å and 9 Ir (6 at 3.16 and 3 at 3.18 Å) [LaP₆ trigonal prism]", "La2": "6 P (2 at 3.03 and 4 at 3.10 Å) and 10 Ir (2 at 3.11, 6 at 3.22 and 2 at 3.41 Å) [LaP₆ trigonal prism; 2 more P at 3.86 Å]", "Ir1": "3 P at 2.33 Å and 6 La at 3.11 Å [IrP₃ trigonal plane]", "Ir2": "5 P (1 at 2.24 and 4 at 2.89 Å) and 8 Ir (4 at 2.84, 2 at 2.98 and 2 at 3.01 Å)", "Ir3": "4 P (2 at 2.34 and 2 at 2.42 Å), 6 Ir (4 at 2.84 and 2 at 3.01 Å) and 2 La at 3.22 Å [IrP₄ tetrahedron]", "Ir4": "4 P (1 at 2.42 and 3 at 2.43 Å), 5 Ir (2 at 2.84, 2 at 2.87 and 1 at 2.98 Å) and 3 La (1 at 3.18 and 2 at 3.22 Å) [IrP₄ tetrahedron, angles 106 to 112°]", "Ir5": "4 P (1 at 2.31, 1 at 2.39 and 2 at 2.61 Å), 5 Ir (2 at 2.84, 1 at 2.85 and 2 at 2.87 Å) and 3 La (2 at 3.16 and 1 at 3.41 Å) [IrP₄ tetrahedron, uneven bonds, angles 101 to 115°]", "P1": "7 Ir (1 at 2.24, 2 at 2.43 and 4 at 2.61 Å) and 2 La at 3.03 Å", "P2": "5 Ir (1 at 2.33 and 4 at 2.42 Å) and 4 La at 3.10 Å", "P3": "7 Ir (5 at 2.31 to 2.43 and 2 at 2.89 Å) and 2 La at 3.02 Å"}, "lowest_mixture_of_other_formulas": [{"formula": "La4Ir8P7", "space_group": "P2_1/m", "share_of_atoms": 0.528, "formation_energy_eV_per_atom": -1.154, "structure_is_by_analogy": true}, {"formula": "Ir2P", "space_group": "Fm-3m", "share_of_atoms": 0.25, "formation_energy_eV_per_atom": -0.475, "structure_is_from": "the Materials Project"}, {"formula": "LaIr5P2", "space_group": "Immm", "share_of_atoms": 0.222, "formation_energy_eV_per_atom": -0.735, "structure_is_from": "Alexandria"}], "energy_above_that_mixture_meV_per_atom": 42}, "notes_on_the_results": {"notes": ["Through its 6 P, La1 shares faces with 2 La, edges with 12 Ir, and corners with 18 Ir. Through its 6 P, La2 shares faces with 2 La, edges with 2 La and 10 Ir, and corners with 4 La (La–P–La 137°) and 14 Ir. Through its 3 to 5 P, each Ir shares edges with 2 to 6 La and 0 to 10 Ir, and corners with 0 to 8 La and 8 to 14 Ir (Ir–P–Ir 101 to 143°).", "The relaxed crystal is itself among the listed phases, one from the Materials Project, and the Materials Project or the COD lists a sample in its space group.", "No lower state came from starting with parallel or opposed spins."]}, "run_times": {"relaxation_and_ground_state": ["The learned potential PET-MAD, first guess at the structure, which DFT may not use (36 atoms): 11 s on 4 vCPUs (Intel Xeon).", "Our DFT code, r²SCAN single point (36 atoms, 24 k-points, spin-polarised): 1.9 min on 4 vCPUs (AMD EPYC).", "Our DFT code, r²SCAN single point, 9 runs: from 23 s (36 atoms, 81 k-points, light settings) to 2.5 min (72 atoms, 45 k-points, spin-polarised, light settings) on 16 vCPUs, summing to 9.4 min.", "Our DFT code, r²SCAN relaxation (36 atoms, 81 k-points, 6 steps): 52 s on 16 vCPUs (AMD EPYC).", "Our DFT code, r²SCAN single point with band energies (36 atoms, 90 k-points, bands at 66 k-points): 1.7 min on 16 vCPUs (AMD EPYC).", "Our DFT code, r²SCAN single point with density of states (36 atoms, 63 k-points, 504-point k-mesh for the density of states): 50 s on 16 vCPUs (Intel Xeon).", "Our DFT code, r²SCAN+SOC single point with density of states (36 atoms, 63 k-points, 504-point k-mesh for the density of states): 3.8 min on 16 vCPUs (AMD EPYC).", "Together these used 4.6 vCPU-hours."]}}